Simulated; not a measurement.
{"formula": "Li4TaNb3O12", "space_group": "R3", "property": "vacancy", "of": {"defect": "O vacancy", "site": ["O", "9b", 0.0101, 0.6316, 0.2232], "charge": 0}, "method": {"name": "r²SCAN supercell, relaxed in a fixed cell", "program": "dft", "known_error": "In 25 pure metals the vacancy's energy was 0.3 eV from the measured one on average and up to 1.1 eV off, and O's in twelve oxides 0.8 eV and up to 1.9; no alloy or metallic compound was checked, and of magnetic compounds only two oxides, whose O vacancies were 0.3 and 0.9 eV too high."}, "notes": ["It is in a supercell of 80 atoms that repeats every 10.3 Å.", "In the compound the chemical potential of O is at most its element's, and wherever it is lower, the vacancy costs less by as much.", "Only the neutral defect was calculated, though in a crystal with a gap a charged one may cost less.", "An element's sites are numbered in the order in which the structure lists them.", "The values leave out spin–orbit coupling.", "The remaining notes are on the crystal's structure and ground state.", "In a wide-gap oxide of Ti, V, Nb, Ta, Mo or W, the gap in r²SCAN is typically 0 to 15% below the measured edge of absorption, by our tests."], "structure": {"cell": {"a": 5.137, "c": 27.725}, "sites": [["Li", "3a", 0, 0, 0], ["Li", "3a", 0, 0, 0.248], ["Li", "3a", 0, 0, 0.4984], ["Li", "3a", 0, 0, 0.7486], ["Ta", "3a", 0, 0, 0.3573], ["Nb", "3a", 0, 0, 0.1076], ["Nb", "3a", 0, 0, 0.6077], ["Nb", "3a", 0, 0, 0.8577], ["O", "9b", 0.0099, 0.3783, 0.4732], ["O", "9b", 0.0105, 0.6318, 0.723], ["O", "9b", 0.0101, 0.6316, 0.2232], ["O", "9b", 0.0108, 0.3799, 0.9732]], "relaxed_in": "r²SCAN", "starting_structure": "an ordered model of a disordered alloy, made by putting other elements into a structure from the Materials Project or the Crystallography Open Database and relaxing it with the learned potential PET-OMat"}, "values": {"formation_energy_with_its_atom_put_in_its_element_eV": 6.37, "the_same_with_no_atom_moved_eV": 6.65, "element_as": "O₂ molecules", "change_of_net_moment_muB": 0.0}, "ground_state": {"method": "r²SCAN", "program": "dft", "energy_above_hull_meV_per_atom": 1, "magnetic_order": "none"}, "notes_on_the_results": {"notes": ["Of the sites that DFT relaxed, the cheapest is O3.", "Relaxing moves the nearest atoms: 2 Nb by 0.04 to 0.21 Å outwards; 2 Li by 0.02 to 0.19 Å outwards.", "The crystal's gap in r²SCAN is 4.00 eV, and the vacancy leaves 2.0 electrons in it, about 3.2 eV above the valence band.", "A learned potential (PET-OMat) gave DFT its first guesses, and found no other low minimum by pushing the atoms around this vacancy. Also relaxed: O1, 0.03 eV higher (its largest move is Nb's 0.21 Å and its highest filled level lies about 3.3 eV above the valence band); O4, 0.12 eV higher (its largest move is Nb's 0.18 Å and its highest filled level lies about 3.3 eV above the valence band); O2, 0.25 eV higher (its largest move is Ta's 0.16 Å and its highest filled level lies about 3.3 eV above the valence band)."]}, "run_times": {"this_property": ["The learned potential PET-OMat, relaxations of a supercell with a vacancy (79 atoms, 4 defect positions): 3.9 min on 16 vCPUs (AMD EPYC).", "r²SCAN relaxation in a fixed cell, 8 runs (2×2×2 k-mesh): from 25 s (80 atoms, 6 steps) to 1.7 min (79 atoms, spin-polarised, 6 steps) on 16 vCPUs (AMD EPYC), summing to 8.3 min.", "r²SCAN single point, 15 runs (79 atoms): from 15 s (2×2×2 k-mesh) to 1.9 min (25 k-points, spin-polarised) on 16 vCPUs (AMD EPYC), summing to 14 min.", "r²SCAN single point (20 atoms, 100 k-points): 15 s on 4 vCPUs (AMD EPYC).", "Together these used 7.1 vCPU-hours.", "Its runs, timed or not, include those on the perfect crystal, but not any shared ones behind its element's energy."]}}